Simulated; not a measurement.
{"formula": "Bi5CuS8", "space_group": "F-43m", "property": "refractive index and optical absorption", "method": {"name": "r²SCAN with spin–orbit coupling, by independent particles, with the shift that would give HSE06's gap without the coupling, and without excitons, local fields or phonons", "program": "dft", "known_error": "In our tests it missed 15 measured gaps of compounds of Tl, Pb or Bi by 0.4 eV on average, mostly too low, and eight refractive indices were 4% too high."}, "notes": ["Each transition is smeared by 0.1 eV, which limits how well an onset is placed.", "The remaining notes are on the crystal's structure and ground state.", "r²SCAN+rVV10 puts Cu's and Ag's filled d levels too high, so such a compound's gap is typically 0.6 to 1.1 eV too narrow, and can close.", "With spin–orbit coupling a gap in r²SCAN+rVV10 is usually too narrow, so it needn't be nearer the real one than the gap without."], "caution": "Some of these results are doubtful; see the notes after them.", "values": {"refractive_index_at_long_wavelengths": 3.53, "electronic_permittivity": 12.4, "refractive_index_at_589_nm": 3.98, "abbe_number": null, "onset_of_direct_absorption_at_1_per_μm_eV": 1.6, "onset_above_band_gap_eV": 0.19, "onset_of_direct_absorption_at_10_per_μm_eV": 1.66, "direct_absorption_at_589_nm_per_μm": 33, "efficiency_of_an_ideal_solar_cell_0.5_μm_thick_by_direct_absorption_percent": 26.0}, "structure": {"cell": {"a": 11.387}, "sites": [["Bi", "4a", 0, 0, 0], ["Bi", "16e", 0.6191, 0.6191, 0.6191], ["Cu", "4c", 0.25, 0.25, 0.25], ["S", "16e", 0.3711, 0.3711, 0.3711], ["S", "16e", 0.8657, 0.8657, 0.8657]], "relaxed_in": "r²SCAN+rVV10", "starting_structure": "a calculated one from the Alexandria database"}, "ground_state": {"method": "r²SCAN+rVV10", "program": "dft", "energy_above_hull_meV_per_atom": 91, "magnetic_order": "none"}, "notes_on_the_results": {"notes": ["Every transition is moved up by 0.53 eV, which without the coupling would make the least direct gap 1.91 eV, as in HSE06. The coupling narrows r²SCAN's least direct gap by 0.31 eV, to 1.07 eV, which the shift makes 1.60 eV. It narrows r²SCAN's band gap by 0.34 eV, and the same change turns the 1.75 eV in HSE06 into 1.41 eV.", "The absorption at 589 nm is rough: near that height above the edge, a sum on this k-mesh without the coupling is up to 60% off the converged absorption. The absorption that is given below without the coupling is the converged one.", "Up to 9 eV, the mean ε₂, smoothed by 0.1 eV, has peaks of 13 at 2.0 eV and 16 at 4.0 eV.", "Light of 589 nm lies above the direct gap, so the index there is the real part of a complex one, which we haven't tested and which can change fast with the wavelength. The index doesn't rise from 656 nm to 486, where it is 4.72 and 3.78, so it has no Abbe number.", "Sunlight (AM1.5G) offers 32.5 mA/cm² above the band gap of 1.41 eV, of which a film 500 nm thick on a mirror, with no reflection at its front, absorbs 25.5 by direct transitions. With only the radiative loss of a perfect absorber with that gap, a film's efficiency would be 26.0%.", "Without the coupling, by the same functional and shift, absorption would reach 1 per μm at 1.93 eV, which is 0.18 eV above its band gap of 1.75 eV; at 589 nm the absorption would be 7.8 per μm and the index 4.52; a film's efficiency would be 21.6%.", "HSE06's own gap with the coupling is 1.26 eV, where this spectrum takes 1.41.", "The remaining notes are on the crystal's structure and ground state.", "Another structure of this formula, one from the Materials Project in space group C2, lies 80 meV per atom below the crystal."]}, "run_times": {"this_property": ["r²SCAN single point, 2 runs (14 atoms): 7 s (3×3×3 k-mesh) and 10 s (5×5×5 k-mesh) on 4 vCPUs (AMD EPYC).", "r²SCAN single point with band energies, 3 runs (14 atoms, 3×3×3 k-mesh): from 16 s (bands at 22 k-points) to 20 s (bands at 18 k-points) on 4 vCPUs (AMD EPYC), summing to 54 s.", "HSE06 single point with band energies (14 atoms, 4×4×4 k-mesh, bands at 3 k-points): 39 s on 16 vCPUs (AMD EPYC).", "r²SCAN+SOC single point with band energies (14 atoms, 3×3×3 k-mesh, with a search for the band edges over many further k-points): 15 s on 16 vCPUs (AMD EPYC).", "r²SCAN+SOC single point with independent-particle optics (14 atoms, 5×5×5 k-mesh, 20×20×20 k-mesh for the optics, 276 bands): 11 min on 16 vCPUs (AMD EPYC).", "r²SCAN single point with independent-particle optics (14 atoms, 5×5×5 k-mesh, 20×20×20 k-mesh for the optics, 138 bands): 2.0 min on 16 vCPUs (AMD EPYC).", "r²SCAN single point with independent-particle optics (14 atoms, 4×4×4 k-mesh, 138 bands, k·p interpolation between the k-points): 40 s on 4 vCPUs (AMD EPYC).", "Together these used 3.7 vCPU-hours."]}}